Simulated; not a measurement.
{"formula": "BaAu2O4", "space_group": "I4_1/a", "property": "self-trapping of a carrier as a small polaron", "of": {"carrier": "hole"}, "method": {"name": "r²SCAN supercell at one k-point, searched from several distortions in PBEsol, with the carrier's self-interaction avoided by taking its energy from an orbital of the distorted, neutral cell and its forces from a run with a twentieth of it, and corrected for the cell's size", "program": "VASP 6.6.1, with our DFT code for the permittivities, and pydefect 0.10.1 for the correction", "known_error": "In 34 cases in oxides and halides, of which only three were free holes, it agreed with measurement on whether a carrier traps itself."}, "notes": ["A starting distortion around a single atom was calculated for O and Au, and for no other element.", "The values leave out spin–orbit coupling.", "The remaining notes are on the crystal's structure and ground state.", "In our tests on compounds of Rh, Ir, Pd, Pt or Au with oxygen or a halogen, the gap in r²SCAN was typically 30 to 50% narrower than HSE06's, which may itself be too wide."], "caution": "Some of these results are doubtful; see the notes after them.", "values": {"trapping_energy_eV": 0.0}, "structure": {"origin_choice": 2, "cell": {"a": 6.472, "c": 10.27}, "sites": [["Ba", "4a", 0, 0.25, 0.125], ["Au", "8d", 0, 0, 0.5], ["O", "16f", 0.1491, 0.0153, 0.3291]], "relaxed_in": "r²SCAN", "starting_structure": "a measured one from the Crystallography Open Database"}, "ground_state": {"method": "r²SCAN", "program": "our DFT code", "energy_above_hull_meV_per_atom": 0, "magnetic_order": "none"}, "notes_on_the_results": {"notes": ["The supercell has 70 atoms, and its images lie 10.3 Å apart. In that cell, at one mean-value k-point, away from Γ, VASP relaxed four starting distortions with PBEsol, and then with r²SCAN the lowest that stayed localised and the likeliest that didn't. In r²SCAN, at that k-point, the undistorted cell's highest filled orbital is 58% on O and 40% on Au, counting only what lies within spheres about the atoms.", "No self-trapped hole was found. Held on and around one O (one with 2 Au and 2 Ba neighbours), it costs 0.00 eV more than a free hole at the valence-band top, and is on the verge of spreading out. So the trapping energy is given as 0, though that cost is within this method's error. A large polaron, wider than the cell, isn't ruled out."]}, "run_times": {"this_property": ["Our DFT code, r²SCAN single point (14 atoms, 4×4×4 k-mesh): 10 s on 4 vCPUs (AMD EPYC).", "Our DFT code, r²SCAN DFPT Γ-point phonons, permittivity and Born charges with their ground state (14 atoms, 75 k-points, further k-points of its own for the field's response): 1.7 min on 4 vCPUs (Intel Xeon Platinum 8375C).", "pydefect, finite-size charge corrections, 5 runs: 2 to 3 s each on 4 vCPUs (AMD EPYC), summing to 12 s."]}}